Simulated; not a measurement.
{"material": "amorphous Si₃₈As₂₉Se₃₃", "nominal_atomic_percent": {"As": 29.0, "Se": 33.0, "Si": 38.0}, "how_its_cells_were_made": "A learned potential (a NEP) cooled 6 melts of about 100 atoms (starting temperature 1200 K) at 0.7 K/ps, under 0.3 GPa, and another, PET-MAD, annealed them. VASP, in r²SCAN+rVV10 without spin, then relaxed each glass's atoms and volume at 0 K. The melts were cooled under a load, which was chosen to bring six trial glasses near their measured densities. So fast a quench leaves more disorder than a real glass has, and the composition may really crystallise or unmix.", "cell": "Number 2 of 6. One cell's values scatter about the glass's.", "atoms_in_the_cell": {"As": 30, "Se": 34, "Si": 39}, "structure": {"method": "A learned potential's quench, last relaxed in r²SCAN+rVV10 by our DFT code.", "cubic_cell_side_angstrom": 14.143, "positions_angstrom": {"As": [[6.5, 11.24, 13.56], [6.74, 5.22, 11.08], [13.12, 7.11, 8.32], [0.5, 13.18, 3.49], [12.38, 10.49, 6.1], [5.26, 12.35, 7.91], [7.09, 11.91, 6.34], [3.17, 5.9, 13.09], [13.74, 8.39, 0.59], [6.56, 1.95, 13.0], [9.57, 4.26, 8.43], [1.19, 5.63, 0.37], [7.96, 3.1, 11.33], [0.2, 4.73, 10.76], [11.86, 8.93, 9.52], [10.13, 7.21, 10.1], [3.33, 12.3, 6.33], [13.44, 5.35, 12.95], [5.4, 12.21, 4.5], [11.59, 2.36, 6.36], [13.17, 11.7, 9.77], [7.88, 12.33, 2.89], [3.72, 3.63, 12.5], [13.94, 13.55, 6.56], [13.24, 7.8, 12.37], [1.94, 10.3, 6.99], [10.45, 7.24, 5.86], [3.26, 8.73, 3.74], [8.5, 0.59, 13.86], [0.49, 3.62, 1.63]], "Se": [[5.28, 2.19, 4.14], [1.59, 2.54, 7.59], [6.27, 4.82, 7.12], [11.86, 10.55, 2.93], [3.48, 5.99, 9.36], [2.01, 3.82, 3.48], [0.63, 12.13, 13.74], [4.91, 2.31, 9.34], [10.67, 13.32, 4.75], [1.15, 8.41, 11.22], [7.47, 9.66, 10.03], [8.83, 4.53, 4.58], [0.57, 1.43, 12.57], [7.96, 1.36, 6.51], [2.18, 13.83, 9.65], [8.63, 7.97, 13.31], [11.05, 6.97, 1.91], [5.07, 4.75, 1.45], [3.98, 10.43, 10.61], [10.09, 11.46, 12.58], [12.03, 0.13, 1.28], [10.99, 12.27, 8.94], [12.87, 2.18, 4.32], [12.79, 1.18, 9.52], [0.13, 7.57, 4.72], [3.97, 13.47, 12.7], [7.07, 13.04, 10.59], [5.22, 8.54, 7.39], [7.43, 7.16, 2.78], [3.7, 12.1, 2.04], [10.41, 3.23, 1.71], [3.47, 1.33, 1.11], [9.76, 4.15, 12.54], [4.69, 8.72, 0.43]], "Si": [[6.81, 9.56, 6.0], [8.18, 3.69, 6.6], [0.55, 0.64, 8.36], [5.53, 10.22, 8.89], [10.75, 10.19, 7.75], [8.98, 8.85, 6.84], [14.01, 11.39, 7.57], [1.28, 9.6, 4.78], [10.83, 6.29, 8.04], [6.77, 3.36, 0.78], [3.92, 3.08, 2.52], [6.97, 1.89, 2.61], [1.25, 1.58, 0.6], [8.94, 6.72, 1.07], [11.96, 0.22, 7.55], [8.11, 12.71, 12.66], [12.45, 0.05, 3.53], [9.06, 2.58, 3.43], [5.27, 11.99, 11.61], [9.64, 9.86, 0.04], [7.59, 5.61, 8.86], [5.19, 12.92, 0.47], [8.28, 7.87, 8.84], [8.86, 4.43, 0.49], [7.06, 13.99, 1.49], [0.02, 10.86, 3.14], [4.67, 4.31, 10.45], [11.59, 9.1, 1.2], [3.14, 9.86, 1.65], [1.73, 3.01, 11.39], [6.34, 9.03, 2.08], [12.65, 8.17, 6.24], [7.84, 10.63, 1.34], [0.12, 13.72, 1.21], [5.39, 9.85, 4.09], [0.89, 10.32, 0.99], [1.97, 6.26, 11.09], [9.86, 1.3, 5.19], [2.67, 1.93, 9.51]]}}, "density": {"method": "The volume that VASP's r²SCAN+rVV10 gave after the learned potential's quench.", "known_error": "It was about 4% under the measured density in 32 chalcogenide glasses and films.", "g_per_cm3": 3.54}, "thermal_conductivity": {"method": "Calculated by the harmonic theory of Allen and Feldman, in r²SCAN+rVV10 without spin, by our plane-wave PAW DFT code. That relaxed the cell's atoms again at its volume, to 0.003 eV/Å, and found its force constants by perturbation theory, at 300 eV and Γ. They were interpolated to 4×4×4 wavevectors, with the long-ranged forces of the Born charges. A mode's diffusivity sums its couplings to the others by the heat flux, and we gave that sum's delta function a Gaussian's standard deviation of 0.58 meV, which is four spacings of the lower half of the modes. The modes have Bose–Einstein statistics, and the structure is frozen at every temperature. Anharmonicity, the long free paths of sound waves, any electrons' heat and a film's interfaces are left out.", "known_error": "It usually reads low, and it failed its check on changes. For about 35 chalcogenide glasses and films at room temperature, it gave a median of about 0.75 of the measured value, and 0.6 to 1.15 for eight in ten. Most bulk selenides read about 0.7, as did Ge₂Sb₂Te₅, the best-measured film, while one laboratory's films and two Te-rich glasses mostly read high. It followed the changes among bulk Ge–Ga–Se glasses, but among like tellurides it did worse than assuming none. Other temperatures are unchecked, and many such glasses soften or crystallise below 600 K.", "at_300_k_w_per_m_k": 0.169, "along_x_y_and_z_at_300_k_w_per_m_k": [0.184, 0.173, 0.149], "by_temperature_w_per_m_k": {"100 K": 0.138, "150 K": 0.153, "200 K": 0.161, "250 K": 0.166, "300 K": 0.169, "400 K": 0.172, "500 K": 0.174, "600 K": 0.175}}, "dielectric_response": {"method": "Perturbation theory in r²SCAN+rVV10 by our DFT code, on one shifted k-point, with the ions' part from the harmonic modes at Γ. One soft mode can dominate that part in a cell.", "known_error": "These weren't checked against measurements, and defect levels in a quenched cell's gap can inflate them. In 99 chalcogenide cells the electronic constant was a median 6% above that of a method in VASP, and the static one 9%. In this cell, the program warned that the k-points may be too few for this response.", "electronic_dielectric_constant": 7.62, "static_dielectric_constant": 10.1, "mean_born_charges_e": {"As": -0.36, "Se": -1.31, "Si": 1.42}}, "run_times": ["r²SCAN+rVV10 relaxation, perturbation theory with a field and Allen–Feldman sums in our DFT code (103 atoms): 788 s on 16 vCPUs (AMD EPYC)."]}